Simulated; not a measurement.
{"formula": "SrLaTe2", "space_group": "P-3m1", "property": "orbital make-up of the electronic states", "method": {"name": "r²SCAN+rVV10, with Löwdin's projections of the states", "program": "our DFT code", "known_error": "In our tests on 61 crystals, our DFT code and VASP agreed within 0.05 eV on a centre and 1 point on a share nine times in ten, but another choice of orbitals often changes a share by 10 to 60% of itself, and typically moves a centre by 0.1 eV, or by 0.3 for an early metal's d and 0.7 for a metal's p."}, "notes": ["Our DFT code projects the states on free atoms' orbitals, made orthogonal by Löwdin's method, and our own script averages over energy, so counts and shares are approximate.", "A shell's centre is the mean energy of the middle 80% of its filled states, over all its element's atoms, and its marks are the means around their 10% and 90% points. Its count includes its share of the bonds, so a formally empty shell has one too.", "Energies are from the Fermi level, and states are counted down to −12 eV, or −17 for La 5d, Te 5s and Te 5p. A shell may have gaps between its marks, so its centre is a mean and needn't be a level. Weight in a distant band can pull a mark far out, and the centre too.", "Densities of states are of both spins, and are converged to about 5%, except beside narrow peaks and in dips. Those at the Fermi level are averaged over about 0.1 eV, so beside a steep edge they take in its tail.", "The rest of the states lies in shells that aren't named, such as most elements' outer s, or in no orbital, as between the atoms. Most metals' empty p shells aren't projected on, so their neighbours' counts and shares take in part of that weight.", "The empty d shell of Sr is projected on for the shares, and not for the counts.", "The d shells of Sr and La are wide enough to take in part of the neighbours' states, so their weight in the filled states and at the Fermi level can be too high.", "The f shell of La is empty in the free atom, so its count is mixed in from other states, and its weight in the filled states and at the Fermi level depends much on the projection.", "These states are calculated without spin–orbit coupling, which would split Te 5p."], "values": {"filled_shells": {"La 5d": {"electrons_per_atom": 2.2, "centre_eV": null, "lower_mark_eV": null, "upper_mark_eV": -0.2}, "La 4f": {"electrons_per_atom": 0.2, "centre_eV": -2.04, "lower_mark_eV": -4.2, "upper_mark_eV": -0.1}, "Te 5s": {"electrons_per_atom": 1.7, "centre_eV": -12.01, "lower_mark_eV": -12.4, "upper_mark_eV": -11.7}, "Te 5p": {"electrons_per_atom": 4.9, "centre_eV": -3.66, "lower_mark_eV": -4.6, "upper_mark_eV": -2.9}}, "states_at_the_fermi_level_per_eV_per_atom": 0.39, "mean_states_per_eV_per_atom_in_ranges_from_the_fermi_level": {"−1.5 to 0 eV": 0.17, "−0.3 to 0 eV": 0.35, "0 to 0.3 eV": 0.38, "0 to 1.5 eV": 1.99}, "shares_at_the_fermi_level_percent": {"La 5d": 66, "La 4f": 14, "Sr 4d": 7, "Te 5p": 6, "the rest": 6}, "states_at_the_fermi_level_per_eV_per_atom_of_its_element": {"Sr 4d": 0.11, "La 5d": 1.03, "La 4f": 0.22, "Te 5s": 0.002, "Te 5p": 0.046}}, "structure": {"cell": {"a": 4.633, "c": 22.724}, "sites": [["Sr", "1a", 0, 0, 0], ["Sr", "2d", "1/3", "2/3", 0.1709], ["La", "1b", 0, 0, 0.5], ["La", "2d", "1/3", "2/3", 0.6586], ["Te", "2c", 0, 0, 0.2568], ["Te", "2d", "1/3", "2/3", 0.4197], ["Te", "2d", "1/3", "2/3", 0.9142]], "relaxed_in": "r²SCAN+rVV10", "starting_structure": "a calculated one from the Alexandria database"}, "ground_state": {"method": "r²SCAN+rVV10", "program": "our DFT code", "energy_above_hull_meV_per_atom": 12, "magnetic_order": "none"}, "notes_on_the_results": {"notes": ["Part of La 5d lies far down, among the s bands, which pull its lower mark down to −8.4 eV, and can pull its centre too, which comes out at −3.00 eV, so neither is given as a value.", "Within 1.5 eV of the Fermi level the density of states, per eV and atom and averaged over about 0.1 eV, is highest (5.88) at +1.40 eV. Unaveraged, it is under 0.002, as in a gap or a very light band, from about −2.13 to −1.28 eV."]}, "run_times": {"this_property": ["Our DFT code, r²SCAN+rVV10 single point with density of states, 2 runs (12 atoms, 243 k-points, 768-point k-mesh for the density of states): 38 to 46 s each on 16 vCPUs (AMD EPYC).", "Of these, the runs added for the analysis of the shells (methods run: r²SCAN+rVV10) used 10 vCPU-minutes.", "Of these, the runs added for the analysis of the Fermi level (methods run: r²SCAN+rVV10) used 12 vCPU-minutes.", "A calculation may also rest on runs that weren't added for it."]}}